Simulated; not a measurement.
{"series": "interstitial O in a stack of SiO₂ on the polar faces of GaN, by its depth at interface 2, the N face, (000-1), of GaN under SiO₂", "what_changes": "its depth, and with it the local bonds and strain, and the potential of any built-in field, which in a glass is an accident of this small cell", "about": "These values are gathered from the members' own records, and the series may have further members that aren't given here. A pair of members is compared in the methods that have both. The methods disagree on it if two put it in opposite orders, each by more than any stated margin, and it's otherwise too close to tell if one is within that margin. Signs are counted likewise. A percentage is null where the mean size is within the margin. Agreement between methods doesn't show that they're right.", "quantities": [{"quantity": "the formation energy of charge +1, in eV, with atoms exchanged with their elements and the Fermi level at the valence edge of GaN"}, {"quantity": "the level +1/0, in eV over the valence edge of GaN", "methods_and_checks": ["Plane-wave PAW DFT, with waves that fade out about a cutoff of 510 eV and end at 561, the one k-point (¼, ¼, ¼) and 0.01 eV of Gaussian smearing. The meta-GGA r²SCAN and the screened hybrid HSE06 each relaxed all the atoms, at a fixed lattice. Each cell is a periodic stack of 200 to 350 atoms or so, and a charge's images are corrected for in a model of layered dielectrics. Each charge has the lowest form that a search found near that site with the charge kept at the defect. Where a level lies outside the stack's gap, one of its charges is only metastable, and may lie several eV over a form that gives its carrier to the bands. A layer's band edges are calculated apart, in the same functional on a k-mesh, and lined up by the potential at its inner atoms. They are the bulk material's, and lack a thin layer's confinement, though a monolayer's are those of the lone sheet. A crystal's have r²SCAN's shift from spin–orbit coupling, which nothing else has, and a glass's lie in the tails of its bands. Against 10 measured levels of dangling bonds at Si and SiC under SiO₂, HSE06 was 0.58 eV off on average (28% of the gap). That failed our check, as it did no better between like cases than predicting no change. On Si its +1/0 levels were on average 0.31 eV too low (28%), and its 0/−1 levels 0.13 eV too high (12%). On SiC those of a C adatom over a second-layer C, which may not be the measured centre, were 2.01 eV too high (62%). On the hollow site, which was tried afterwards, its +1/0 level was 0.43 eV too low (13%), and its 0/−1 level 0.92 eV too high (28%). Against 46 measured levels of main-group defects in bulk crystals, placed in the middle of such stacks' channels, HSE06 gave a value for 43, and was 0.13 eV off on average (7% of the gap). That missed our marks, but beat predicting no change between like cases. Against 24 measured levels of transition metals placed likewise, HSE06 was 0.18 eV off on average (13% of the gap). That passed our check. Against 9 measured levels in insulators, which are less surely assigned, HSE06 gave a value for 7, and was 0.54 eV off on average (8% of the insulator's calculated gap), mostly too low. That missed our marks, but beat predicting no change between like cases. Against 36 measured valence offsets at insulators, HSE06 was 0.73 eV off on average (36% of their size), mostly too low. That missed our marks, but beat predicting no change between like cases. HSE06's isotropic hyperfine couplings were a median of 22% from 9 measured ones. That missed our marks, but beat predicting no change between like cases."], "members": [{"member": "in charge +1, 6.2 Å into the amorphous SiO₂ from interface 2, the N face, (000-1), of GaN under SiO₂; in charge 0, 6.2 Å into the amorphous SiO₂ from interface 2, the N face, (000-1), of GaN under SiO₂ (started beside O234)", "note": "In HSE06 these atoms have left their sites in the clean stack, by up to 1.9 Å: in charge −2, Ga169. The energies and levels of such a charge include that rearrangement. A cell of twice the area moves HSE06's energy of charge −2 by +0.37 eV, so the values aren't converged to better than that.", "HISS": 0.64, "TASK": -0.07, "r²SCAN": -0.02}, {"member": "in charge +1, 5.1 Å into the amorphous SiO₂ from interface 2, the N face, (000-1), of GaN under SiO₂; in charge 0, 5.1 Å into the amorphous SiO₂ from interface 2, the N face, (000-1), of GaN under SiO₂ (started beside O249)", "note": "In HSE06's charge −2 the added atom has pushed one of the stack's own over 2 Å away. The place given is the added atom's, and the trap may lie several Å from it. A cell of twice the area moves HSE06's energy of charge −2 by +0.34 eV, so the values aren't converged to better than that. In HSE06 the far atoms' potential fits the model of charge −2 poorly, so its correction is less sure.", "HSE06": 0.38, "HISS": 0.64, "TASK": -0.08, "r²SCAN": -0.02}, {"member": "in charge +1, 0.5 Å into the amorphous SiO₂ from interface 2, the N face, (000-1), of GaN under SiO₂; in charge 0, 1.8 Å into the amorphous SiO₂ from interface 2, the N face, (000-1), of GaN under SiO₂ (started beside O160)", "note": "In HSE06 these two charges are never the lowest together. In HSE06 these atoms have left their sites in the clean stack, by up to 1.8 Å: in charge +2 and −2, Ga157. The energies and levels of such a charge include that rearrangement. In HSE06's charge +2 and +1 the added atom has displaced one of the stack's own, which leaves O160 as the interstitial. In HSE06's charge 0 the added atom has pushed one of the stack's own over 2 Å away. The place given is the added atom's, and the trap may lie several Å from it. A cell of twice the area moves HSE06's energy of charge +2 by +0.22 eV and −2 by +0.41 eV, so the values aren't converged to better than that. In HSE06 the far atoms' potential fits the model of charge −2 poorly, so its correction is less sure.", "TASK": -0.07}, {"member": "in charge +1, 0.5 Å into the amorphous SiO₂ from interface 2, the N face, (000-1), of GaN under SiO₂; in charge 0, 0.5 Å into the amorphous SiO₂ from interface 2, the N face, (000-1), of GaN under SiO₂ (started beside N11)", "HSE06": 0.56, "HISS": 0.97, "TASK": 0.43, "r²SCAN": 0.03}, {"member": "in charge +1, 0.3 Å into the amorphous SiO₂ from interface 2, the N face, (000-1), of GaN under SiO₂; in charge 0, 0.3 Å into the amorphous SiO₂ from interface 2, the N face, (000-1), of GaN under SiO₂ (started beside O246)", "note": "In HSE06 these atoms have left their sites in the clean stack, by up to 1.9 Å: in charge 0, O170; in charge −2, Si206. The energies and levels of such a charge include that rearrangement. In HSE06's charge +2, +1 and 0 the added atom has displaced one of the stack's own, which leaves O170 as the interstitial. In HSE06's charge −2 the atoms that have moved or rebonded reach nearly or right across the cell, so that form may need its own periodic images. ", "HSE06": -0.06, "HISS": 0.1, "TASK": -0.61}, {"member": "in charge +1, 2.6 Å into the GaN from interface 2, the N face, (000-1), of GaN under SiO₂; in charge 0, 2.3 Å into the GaN from interface 2, the N face, (000-1), of GaN under SiO₂ (started beside N39)", "HSE06": 0.7, "HISS": 1.11, "TASK": 0.13, "r²SCAN": 0.15}, {"member": "in charge +1, 5.9 Å into the GaN from interface 2, the N face, (000-1), of GaN under SiO₂; in charge 0, 5.1 Å into the GaN from interface 2, the N face, (000-1), of GaN under SiO₂ (started beside N71)", "note": "In HSE06 these two charges are never the lowest together. In HSE06 these atoms have left their sites in the clean stack, by up to 2.7 Å: in charge +2 and +1, N71. The energies and levels of such a charge include that rearrangement. In HSE06's charge +2 and +1 the added atom has pushed one of the stack's own over 2 Å away. The place given is the added atom's, and the trap may lie several Å from it.", "HSE06": 1.02, "HISS": 1.46, "TASK": 0.47, "r²SCAN": 0.53}]}, {"quantity": "the formation energy of charge 0, in eV, with atoms exchanged with their elements"}, {"quantity": "the level 0/−2, in eV over the valence edge of GaN", "methods_and_checks": ["Plane-wave PAW DFT, with waves that fade out about a cutoff of 510 eV and end at 561, the one k-point (¼, ¼, ¼) and 0.01 eV of Gaussian smearing. The meta-GGA r²SCAN and the screened hybrid HSE06 each relaxed all the atoms, at a fixed lattice. Each cell is a periodic stack of 200 to 350 atoms or so, and a charge's images are corrected for in a model of layered dielectrics. Each charge has the lowest form that a search found near that site with the charge kept at the defect. Where a level lies outside the stack's gap, one of its charges is only metastable, and may lie several eV over a form that gives its carrier to the bands. A layer's band edges are calculated apart, in the same functional on a k-mesh, and lined up by the potential at its inner atoms. They are the bulk material's, and lack a thin layer's confinement, though a monolayer's are those of the lone sheet. A crystal's have r²SCAN's shift from spin–orbit coupling, which nothing else has, and a glass's lie in the tails of its bands. Against 10 measured levels of dangling bonds at Si and SiC under SiO₂, HSE06 was 0.58 eV off on average (28% of the gap). That failed our check, as it did no better between like cases than predicting no change. On Si its +1/0 levels were on average 0.31 eV too low (28%), and its 0/−1 levels 0.13 eV too high (12%). On SiC those of a C adatom over a second-layer C, which may not be the measured centre, were 2.01 eV too high (62%). On the hollow site, which was tried afterwards, its +1/0 level was 0.43 eV too low (13%), and its 0/−1 level 0.92 eV too high (28%). Against 46 measured levels of main-group defects in bulk crystals, placed in the middle of such stacks' channels, HSE06 gave a value for 43, and was 0.13 eV off on average (7% of the gap). That missed our marks, but beat predicting no change between like cases. Against 24 measured levels of transition metals placed likewise, HSE06 was 0.18 eV off on average (13% of the gap). That passed our check. Against 9 measured levels in insulators, which are less surely assigned, HSE06 gave a value for 7, and was 0.54 eV off on average (8% of the insulator's calculated gap), mostly too low. That missed our marks, but beat predicting no change between like cases. Against 36 measured valence offsets at insulators, HSE06 was 0.73 eV off on average (36% of their size), mostly too low. That missed our marks, but beat predicting no change between like cases. HSE06's isotropic hyperfine couplings were a median of 22% from 9 measured ones. That missed our marks, but beat predicting no change between like cases."], "members": [{"member": "in charge 0, 6.2 Å into the amorphous SiO₂ from interface 2, the N face, (000-1), of GaN under SiO₂; in charge −2, 4.4 Å into the amorphous SiO₂ from interface 2, the N face, (000-1), of GaN under SiO₂ (started beside O234)", "note": "In HSE06 these atoms have left their sites in the clean stack, by up to 1.9 Å: in charge −2, Ga169. The energies and levels of such a charge include that rearrangement. A cell of twice the area moves HSE06's energy of charge −2 by +0.37 eV, so the values aren't converged to better than that.", "HSE06": 2.25, "HISS": 2.67, "TASK": 1.34, "r²SCAN": 1.64}, {"member": "in charge 0, 5.1 Å into the amorphous SiO₂ from interface 2, the N face, (000-1), of GaN under SiO₂; in charge −2, 2.7 Å into the amorphous SiO₂ from interface 2, the N face, (000-1), of GaN under SiO₂ (started beside O249)", "note": "In HSE06's charge −2 the added atom has pushed one of the stack's own over 2 Å away. The place given is the added atom's, and the trap may lie several Å from it. A cell of twice the area moves HSE06's energy of charge −2 by +0.34 eV, so the values aren't converged to better than that. In HSE06 the far atoms' potential fits the model of charge −2 poorly, so its correction is less sure.", "HSE06": 1.65, "TASK": 0.48, "r²SCAN": 0.95}, {"member": "in charge 0, 1.8 Å into the amorphous SiO₂ from interface 2, the N face, (000-1), of GaN under SiO₂; in charge −2, 3.4 Å into the amorphous SiO₂ from interface 2, the N face, (000-1), of GaN under SiO₂ (started beside O160)", "note": "In HSE06 these atoms have left their sites in the clean stack, by up to 1.8 Å: in charge +2 and −2, Ga157. The energies and levels of such a charge include that rearrangement. In HSE06's charge +2 and +1 the added atom has displaced one of the stack's own, which leaves O160 as the interstitial. In HSE06's charge 0 the added atom has pushed one of the stack's own over 2 Å away. The place given is the added atom's, and the trap may lie several Å from it. A cell of twice the area moves HSE06's energy of charge +2 by +0.22 eV and −2 by +0.41 eV, so the values aren't converged to better than that. In HSE06 the far atoms' potential fits the model of charge −2 poorly, so its correction is less sure.", "HSE06": 2.6, "HISS": 3.01, "TASK": 1.54, "r²SCAN": 1.92}, {"member": "in charge 0, 0.3 Å into the amorphous SiO₂ from interface 2, the N face, (000-1), of GaN under SiO₂; in charge −2, 3.9 Å into the amorphous SiO₂ from interface 2, the N face, (000-1), of GaN under SiO₂ (started beside O246)", "note": "In HSE06 these atoms have left their sites in the clean stack, by up to 1.9 Å: in charge 0, O170; in charge −2, Si206. The energies and levels of such a charge include that rearrangement. In HSE06's charge +2, +1 and 0 the added atom has displaced one of the stack's own, which leaves O170 as the interstitial. In HSE06's charge −2 the atoms that have moved or rebonded reach nearly or right across the cell, so that form may need its own periodic images. ", "HSE06": 2.41, "HISS": 2.66, "r²SCAN": 1.79}, {"member": "in charge 0, 0.5 Å into the amorphous SiO₂ from interface 2, the N face, (000-1), of GaN under SiO₂; in charge −2, 0.9 Å into the amorphous SiO₂ from interface 2, the N face, (000-1), of GaN under SiO₂ (started beside N11)", "HSE06": 2.74, "HISS": 3.14, "TASK": 2.03, "r²SCAN": 2.09}]}, {"quantity": "the level 0/−1, in eV over the valence edge of GaN", "methods_and_checks": ["Plane-wave PAW DFT, with waves that fade out about a cutoff of 510 eV and end at 561, the one k-point (¼, ¼, ¼) and 0.01 eV of Gaussian smearing. The meta-GGA r²SCAN and the screened hybrid HSE06 each relaxed all the atoms, at a fixed lattice. Each cell is a periodic stack of 200 to 350 atoms or so, and a charge's images are corrected for in a model of layered dielectrics. Each charge has the lowest form that a search found near that site with the charge kept at the defect. Where a level lies outside the stack's gap, one of its charges is only metastable, and may lie several eV over a form that gives its carrier to the bands. A layer's band edges are calculated apart, in the same functional on a k-mesh, and lined up by the potential at its inner atoms. They are the bulk material's, and lack a thin layer's confinement, though a monolayer's are those of the lone sheet. A crystal's have r²SCAN's shift from spin–orbit coupling, which nothing else has, and a glass's lie in the tails of its bands. Against 10 measured levels of dangling bonds at Si and SiC under SiO₂, HSE06 was 0.58 eV off on average (28% of the gap). That failed our check, as it did no better between like cases than predicting no change. On Si its +1/0 levels were on average 0.31 eV too low (28%), and its 0/−1 levels 0.13 eV too high (12%). On SiC those of a C adatom over a second-layer C, which may not be the measured centre, were 2.01 eV too high (62%). On the hollow site, which was tried afterwards, its +1/0 level was 0.43 eV too low (13%), and its 0/−1 level 0.92 eV too high (28%). Against 46 measured levels of main-group defects in bulk crystals, placed in the middle of such stacks' channels, HSE06 gave a value for 43, and was 0.13 eV off on average (7% of the gap). That missed our marks, but beat predicting no change between like cases. Against 24 measured levels of transition metals placed likewise, HSE06 was 0.18 eV off on average (13% of the gap). That passed our check. Against 9 measured levels in insulators, which are less surely assigned, HSE06 gave a value for 7, and was 0.54 eV off on average (8% of the insulator's calculated gap), mostly too low. That missed our marks, but beat predicting no change between like cases. Against 36 measured valence offsets at insulators, HSE06 was 0.73 eV off on average (36% of their size), mostly too low. That missed our marks, but beat predicting no change between like cases. HSE06's isotropic hyperfine couplings were a median of 22% from 9 measured ones. That missed our marks, but beat predicting no change between like cases."], "members": [{"member": "in charge 0, 5.1 Å into the amorphous SiO₂ from interface 2, the N face, (000-1), of GaN under SiO₂; in charge −1, 4.3 Å into the amorphous SiO₂ from interface 2, the N face, (000-1), of GaN under SiO₂ (started beside O249)", "note": "In HSE06 these two charges are never the lowest together. In HSE06's charge −2 the added atom has pushed one of the stack's own over 2 Å away. The place given is the added atom's, and the trap may lie several Å from it. A cell of twice the area moves HSE06's energy of charge −2 by +0.34 eV, so the values aren't converged to better than that. In HSE06 the far atoms' potential fits the model of charge −2 poorly, so its correction is less sure.", "HSE06": 3.23, "HISS": 3.55, "TASK": 2.39, "r²SCAN": 2.47}, {"member": "in charge 0, 0.5 Å into the amorphous SiO₂ from interface 2, the N face, (000-1), of GaN under SiO₂; in charge −1, 0.8 Å into the amorphous SiO₂ from interface 2, the N face, (000-1), of GaN under SiO₂ (started beside N11)", "note": "In HSE06 these two charges are never the lowest together.", "HSE06": 3.28, "HISS": 3.67, "TASK": 2.39, "r²SCAN": 2.46}], "agreement": {"margin": 0.05, "HISS against HSE06": {"on_each_member's_sign": {"agree": 2, "disagree": 0}, "on_each_pair's_order": {"agree": 0, "disagree": 0, "too_close_to_tell": 1}, "mean_difference": 0.355, "mean_absolute_difference_as_percent_of_the_mean_size": 10.9, "mean_absolute_difference_in_changes_between_members_as_percent_of_their_mean_size": null}, "TASK against HSE06": {"on_each_member's_sign": {"agree": 2, "disagree": 0}, "on_each_pair's_order": {"agree": 0, "disagree": 0, "too_close_to_tell": 1}, "mean_difference": -0.865, "mean_absolute_difference_as_percent_of_the_mean_size": 26.6, "mean_absolute_difference_in_changes_between_members_as_percent_of_their_mean_size": null}, "r²SCAN against HSE06": {"on_each_member's_sign": {"agree": 2, "disagree": 0}, "on_each_pair's_order": {"agree": 0, "disagree": 0, "too_close_to_tell": 1}, "mean_difference": -0.79, "mean_absolute_difference_as_percent_of_the_mean_size": 24.3, "mean_absolute_difference_in_changes_between_members_as_percent_of_their_mean_size": null}}}, {"quantity": "the formation energy of charge −2, in eV, with atoms exchanged with their elements and the Fermi level at the valence edge of GaN"}, {"quantity": "the formation energy of charge −1, in eV, with atoms exchanged with their elements and the Fermi level at the valence edge of GaN"}, {"quantity": "the level −1/−2, in eV over the valence edge of GaN", "methods_and_checks": ["Plane-wave PAW DFT, with waves that fade out about a cutoff of 510 eV and end at 561, the one k-point (¼, ¼, ¼) and 0.01 eV of Gaussian smearing. The meta-GGA r²SCAN and the screened hybrid HSE06 each relaxed all the atoms, at a fixed lattice. Each cell is a periodic stack of 200 to 350 atoms or so, and a charge's images are corrected for in a model of layered dielectrics. Each charge has the lowest form that a search found near that site with the charge kept at the defect. Where a level lies outside the stack's gap, one of its charges is only metastable, and may lie several eV over a form that gives its carrier to the bands. A layer's band edges are calculated apart, in the same functional on a k-mesh, and lined up by the potential at its inner atoms. They are the bulk material's, and lack a thin layer's confinement, though a monolayer's are those of the lone sheet. A crystal's have r²SCAN's shift from spin–orbit coupling, which nothing else has, and a glass's lie in the tails of its bands. Against 10 measured levels of dangling bonds at Si and SiC under SiO₂, HSE06 was 0.58 eV off on average (28% of the gap). That failed our check, as it did no better between like cases than predicting no change. On Si its +1/0 levels were on average 0.31 eV too low (28%), and its 0/−1 levels 0.13 eV too high (12%). On SiC those of a C adatom over a second-layer C, which may not be the measured centre, were 2.01 eV too high (62%). On the hollow site, which was tried afterwards, its +1/0 level was 0.43 eV too low (13%), and its 0/−1 level 0.92 eV too high (28%). Against 46 measured levels of main-group defects in bulk crystals, placed in the middle of such stacks' channels, HSE06 gave a value for 43, and was 0.13 eV off on average (7% of the gap). That missed our marks, but beat predicting no change between like cases. Against 24 measured levels of transition metals placed likewise, HSE06 was 0.18 eV off on average (13% of the gap). That passed our check. Against 9 measured levels in insulators, which are less surely assigned, HSE06 gave a value for 7, and was 0.54 eV off on average (8% of the insulator's calculated gap), mostly too low. That missed our marks, but beat predicting no change between like cases. Against 36 measured valence offsets at insulators, HSE06 was 0.73 eV off on average (36% of their size), mostly too low. That missed our marks, but beat predicting no change between like cases. HSE06's isotropic hyperfine couplings were a median of 22% from 9 measured ones. That missed our marks, but beat predicting no change between like cases."], "members": [{"member": "in charge −1, 4.3 Å into the amorphous SiO₂ from interface 2, the N face, (000-1), of GaN under SiO₂; in charge −2, 2.7 Å into the amorphous SiO₂ from interface 2, the N face, (000-1), of GaN under SiO₂ (started beside O249)", "note": "In HSE06 these two charges are never the lowest together. In HSE06's charge −2 the added atom has pushed one of the stack's own over 2 Å away. The place given is the added atom's, and the trap may lie several Å from it. A cell of twice the area moves HSE06's energy of charge −2 by +0.34 eV, so the values aren't converged to better than that. In HSE06 the far atoms' potential fits the model of charge −2 poorly, so its correction is less sure.", "HSE06": 0.07, "HISS": 0.42, "TASK": -1.44, "r²SCAN": -0.57}, {"member": "in charge −1, 0.8 Å into the amorphous SiO₂ from interface 2, the N face, (000-1), of GaN under SiO₂; in charge −2, 0.9 Å into the amorphous SiO₂ from interface 2, the N face, (000-1), of GaN under SiO₂ (started beside N11)", "note": "In HSE06 these two charges are never the lowest together.", "HSE06": 2.2, "HISS": 2.61, "TASK": 1.67, "r²SCAN": 1.72}], "agreement": {"margin": 0.05, "HISS against HSE06": {"on_each_member's_sign": {"agree": 2, "disagree": 0}, "on_each_pair's_order": {"agree": 1, "disagree": 0}, "mean_difference": 0.38, "mean_absolute_difference_as_percent_of_the_mean_size": 33.5, "mean_absolute_difference_in_changes_between_members_as_percent_of_their_mean_size": 2.8}, "TASK against HSE06": {"on_each_member's_sign": {"agree": 1, "disagree": 1}, "on_each_pair's_order": {"agree": 1, "disagree": 0}, "mean_difference": -1.02, "mean_absolute_difference_as_percent_of_the_mean_size": 89.9, "mean_absolute_difference_in_changes_between_members_as_percent_of_their_mean_size": 46.0}, "r²SCAN against HSE06": {"on_each_member's_sign": {"agree": 1, "disagree": 1}, "on_each_pair's_order": {"agree": 1, "disagree": 0}, "mean_difference": -0.56, "mean_absolute_difference_as_percent_of_the_mean_size": 49.3, "mean_absolute_difference_in_changes_between_members_as_percent_of_their_mean_size": 7.5}}}, {"quantity": "the level +2/0, in eV over the valence edge of GaN", "methods_and_checks": ["Plane-wave PAW DFT, with waves that fade out about a cutoff of 510 eV and end at 561, the one k-point (¼, ¼, ¼) and 0.01 eV of Gaussian smearing. The meta-GGA r²SCAN and the screened hybrid HSE06 each relaxed all the atoms, at a fixed lattice. Each cell is a periodic stack of 200 to 350 atoms or so, and a charge's images are corrected for in a model of layered dielectrics. Each charge has the lowest form that a search found near that site with the charge kept at the defect. Where a level lies outside the stack's gap, one of its charges is only metastable, and may lie several eV over a form that gives its carrier to the bands. A layer's band edges are calculated apart, in the same functional on a k-mesh, and lined up by the potential at its inner atoms. They are the bulk material's, and lack a thin layer's confinement, though a monolayer's are those of the lone sheet. A crystal's have r²SCAN's shift from spin–orbit coupling, which nothing else has, and a glass's lie in the tails of its bands. Against 10 measured levels of dangling bonds at Si and SiC under SiO₂, HSE06 was 0.58 eV off on average (28% of the gap). That failed our check, as it did no better between like cases than predicting no change. On Si its +1/0 levels were on average 0.31 eV too low (28%), and its 0/−1 levels 0.13 eV too high (12%). On SiC those of a C adatom over a second-layer C, which may not be the measured centre, were 2.01 eV too high (62%). On the hollow site, which was tried afterwards, its +1/0 level was 0.43 eV too low (13%), and its 0/−1 level 0.92 eV too high (28%). Against 46 measured levels of main-group defects in bulk crystals, placed in the middle of such stacks' channels, HSE06 gave a value for 43, and was 0.13 eV off on average (7% of the gap). That missed our marks, but beat predicting no change between like cases. Against 24 measured levels of transition metals placed likewise, HSE06 was 0.18 eV off on average (13% of the gap). That passed our check. Against 9 measured levels in insulators, which are less surely assigned, HSE06 gave a value for 7, and was 0.54 eV off on average (8% of the insulator's calculated gap), mostly too low. That missed our marks, but beat predicting no change between like cases. Against 36 measured valence offsets at insulators, HSE06 was 0.73 eV off on average (36% of their size), mostly too low. That missed our marks, but beat predicting no change between like cases. HSE06's isotropic hyperfine couplings were a median of 22% from 9 measured ones. That missed our marks, but beat predicting no change between like cases."], "members": [{"member": "in charge +2, 0.4 Å into the amorphous SiO₂ from interface 2, the N face, (000-1), of GaN under SiO₂; in charge 0, 1.8 Å into the amorphous SiO₂ from interface 2, the N face, (000-1), of GaN under SiO₂ (started beside O160)", "note": "In HSE06 these atoms have left their sites in the clean stack, by up to 1.8 Å: in charge +2 and −2, Ga157. The energies and levels of such a charge include that rearrangement. In HSE06's charge +2 and +1 the added atom has displaced one of the stack's own, which leaves O160 as the interstitial. In HSE06's charge 0 the added atom has pushed one of the stack's own over 2 Å away. The place given is the added atom's, and the trap may lie several Å from it. A cell of twice the area moves HSE06's energy of charge +2 by +0.22 eV and −2 by +0.41 eV, so the values aren't converged to better than that. In HSE06 the far atoms' potential fits the model of charge −2 poorly, so its correction is less sure.", "HISS": 0.38, "TASK": 0.16}, {"member": "in charge +2, 5.8 Å into the GaN from interface 2, the N face, (000-1), of GaN under SiO₂; in charge 0, 5.1 Å into the GaN from interface 2, the N face, (000-1), of GaN under SiO₂ (started beside N71)", "note": "In HSE06 these atoms have left their sites in the clean stack, by up to 2.7 Å: in charge +2 and +1, N71. The energies and levels of such a charge include that rearrangement. In HSE06's charge +2 and +1 the added atom has pushed one of the stack's own over 2 Å away. The place given is the added atom's, and the trap may lie several Å from it.", "HSE06": 1.32, "HISS": 1.72, "TASK": 0.89, "r²SCAN": 0.81}]}, {"quantity": "the level +2/+1, in eV over the valence edge of GaN", "methods_and_checks": ["Plane-wave PAW DFT, with waves that fade out about a cutoff of 510 eV and end at 561, the one k-point (¼, ¼, ¼) and 0.01 eV of Gaussian smearing. The meta-GGA r²SCAN and the screened hybrid HSE06 each relaxed all the atoms, at a fixed lattice. Each cell is a periodic stack of 200 to 350 atoms or so, and a charge's images are corrected for in a model of layered dielectrics. Each charge has the lowest form that a search found near that site with the charge kept at the defect. Where a level lies outside the stack's gap, one of its charges is only metastable, and may lie several eV over a form that gives its carrier to the bands. A layer's band edges are calculated apart, in the same functional on a k-mesh, and lined up by the potential at its inner atoms. They are the bulk material's, and lack a thin layer's confinement, though a monolayer's are those of the lone sheet. A crystal's have r²SCAN's shift from spin–orbit coupling, which nothing else has, and a glass's lie in the tails of its bands. Against 10 measured levels of dangling bonds at Si and SiC under SiO₂, HSE06 was 0.58 eV off on average (28% of the gap). That failed our check, as it did no better between like cases than predicting no change. On Si its +1/0 levels were on average 0.31 eV too low (28%), and its 0/−1 levels 0.13 eV too high (12%). On SiC those of a C adatom over a second-layer C, which may not be the measured centre, were 2.01 eV too high (62%). On the hollow site, which was tried afterwards, its +1/0 level was 0.43 eV too low (13%), and its 0/−1 level 0.92 eV too high (28%). Against 46 measured levels of main-group defects in bulk crystals, placed in the middle of such stacks' channels, HSE06 gave a value for 43, and was 0.13 eV off on average (7% of the gap). That missed our marks, but beat predicting no change between like cases. Against 24 measured levels of transition metals placed likewise, HSE06 was 0.18 eV off on average (13% of the gap). That passed our check. Against 9 measured levels in insulators, which are less surely assigned, HSE06 gave a value for 7, and was 0.54 eV off on average (8% of the insulator's calculated gap), mostly too low. That missed our marks, but beat predicting no change between like cases. Against 36 measured valence offsets at insulators, HSE06 was 0.73 eV off on average (36% of their size), mostly too low. That missed our marks, but beat predicting no change between like cases. HSE06's isotropic hyperfine couplings were a median of 22% from 9 measured ones. That missed our marks, but beat predicting no change between like cases."], "members": [{"member": "in charge +2, 0.4 Å into the amorphous SiO₂ from interface 2, the N face, (000-1), of GaN under SiO₂; in charge +1, 0.5 Å into the amorphous SiO₂ from interface 2, the N face, (000-1), of GaN under SiO₂ (started beside O160)", "note": "In HSE06 these two charges are never the lowest together. In HSE06 these atoms have left their sites in the clean stack, by up to 1.8 Å: in charge +2 and −2, Ga157. The energies and levels of such a charge include that rearrangement. In HSE06's charge +2 and +1 the added atom has displaced one of the stack's own, which leaves O160 as the interstitial. In HSE06's charge 0 the added atom has pushed one of the stack's own over 2 Å away. The place given is the added atom's, and the trap may lie several Å from it. A cell of twice the area moves HSE06's energy of charge +2 by +0.22 eV and −2 by +0.41 eV, so the values aren't converged to better than that. In HSE06 the far atoms' potential fits the model of charge −2 poorly, so its correction is less sure."}, {"member": "in charge +2, 0.3 Å into the amorphous SiO₂ from interface 2, the N face, (000-1), of GaN under SiO₂; in charge +1, 0.3 Å into the amorphous SiO₂ from interface 2, the N face, (000-1), of GaN under SiO₂ (started beside O246)", "note": "In HSE06 these atoms have left their sites in the clean stack, by up to 1.9 Å: in charge 0, O170; in charge −2, Si206. The energies and levels of such a charge include that rearrangement. In HSE06's charge +2, +1 and 0 the added atom has displaced one of the stack's own, which leaves O170 as the interstitial. In HSE06's charge −2 the atoms that have moved or rebonded reach nearly or right across the cell, so that form may need its own periodic images. ", "HSE06": -0.53, "HISS": -0.17, "TASK": -1.52}, {"member": "in charge +2, 5.8 Å into the GaN from interface 2, the N face, (000-1), of GaN under SiO₂; in charge +1, 5.9 Å into the GaN from interface 2, the N face, (000-1), of GaN under SiO₂ (started beside N71)", "note": "In HSE06 these two charges are never the lowest together. In HSE06 these atoms have left their sites in the clean stack, by up to 2.7 Å: in charge +2 and +1, N71. The energies and levels of such a charge include that rearrangement. In HSE06's charge +2 and +1 the added atom has pushed one of the stack's own over 2 Å away. The place given is the added atom's, and the trap may lie several Å from it.", "HSE06": 1.61, "HISS": 1.97, "TASK": 1.31, "r²SCAN": 1.1}]}, {"quantity": "the formation energy of charge +2, in eV, with atoms exchanged with their elements and the Fermi level at the valence edge of GaN"}]}